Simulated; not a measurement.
{"formula": "RbNa2CrF8", "space_group": "P-1", "property": "band gap", "method": {"name": "HSE06, without phonons or spin–orbit coupling", "program": "dft", "known_error": "In our tests on 44 magnetic insulators of 3d metals, HSE06 missed the measured gap, mostly an edge of absorption, by 0.7 eV on average, and was usually too wide."}, "notes": ["Those differ slightly, which adds to the error of any difference between the runs, and can by itself fail a check.", "The least direct gap is taken within one spin.", "Whether the gap is direct is judged in the zone of the magnetic cell, which is twice as large as the crystal's primitive cell and folds its bands.", "Excitations within a partly filled d shell can absorb light far below this gap.", "The remaining notes are on the crystal's structure and ground state.", "r²SCAN+U can choose the wrong magnetic order, or give one to a crystal that really has none."], "caution": "The crystal's structure or ground state is in some doubt; see the notes after the results.", "structure": {"cell": {"a": 4.703, "b": 5.407, "c": 7.282, "alpha": 83.47, "beta": 111.6, "gamma": 100.84}, "sites": [["Rb", "1a", 0, 0, 0], ["Na", "2i", 0.3622, 0.5366, 0.6924], ["Cr", "1b", 0, 0, 0.5], ["F", "2i", 0.0944, 0.7449, 0.3916], ["F", "2i", 0.2376, 0.2425, 0.4031], ["F", "2i", 0.3276, 0.9687, 0.7259], ["F", "2i", 0.2958, 0.5199, 0.999]], "relaxed_in": "r²SCAN+U (U = 1 eV on Cr)", "starting_structure": "a calculated one from the Alexandria database"}, "values": {"band_gap_eV": 3.24, "gap_type": "indirect, but nearly direct", "least_direct_gap_eV": 3.26, "sizes_of_the_largest_moments_within_atomic_spheres_μB": {"Cr": 1.63, "F": 0.48}}, "ground_state": {"method": "r²SCAN+U", "program": "dft", "energy_above_hull_meV_per_atom": 46, "band_gap_eV": 1.21, "magnetic_order": "ferrimagnetic", "kind_of_order_is_decided_in_this_method": false}, "notes_on_the_results": {"notes": ["Both edges belong to the majority spin.", "The remaining notes are on the crystal's structure and ground state.", "The crystal's relaxation moved far from the starting structure.", "The magnetic order is undecided, since the lowest states are too close to rank with confidence.", "The gap depends on the order: in r²SCAN+U, though on other k-points, another state, with opposed spins and no net moment, has a gap that is about 0.1 eV wider."]}, "run_times": {"this_property": ["HSE06 single point with band energies (24 atoms, 24 k-points, bands at 5 k-points, spin-polarised): 1.8 min on 16 vCPUs (Intel Xeon).", "PBEsol+U single point (24 atoms, 12 k-points, spin-polarised): 16 s on 4 vCPUs (Intel Xeon).", "PBEsol+U single point (24 atoms, 12 k-points, spin-polarised): 7 s on 16 vCPUs (Intel Xeon).", "PBEsol+U search for the lowest filling of the orbitals (24 atoms, 12 k-points, spin-polarised, light settings): 1.8 min on 4 vCPUs (Intel Xeon).", "HSE06 single point with band energies (24 atoms, 24 k-points, bands at 5 k-points, spin-polarised): 16 min on 16 vCPUs (Intel Xeon).", "Together these used 4.8 vCPU-hours."]}}